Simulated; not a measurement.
{"formula": "Li2CePmSe4", "space_group": "P2/m", "property": "effective masses", "method": {"name": "r²SCAN without spin–orbit coupling or phonons, as the bare bands' conductivity masses, averaged over each edge's carriers at 300 K", "program": "Our DFT code and BoltzTraP2 26.3.1", "known_error": "We have no test on magnets or on bands as narrow as its holes', whose masses depend strongly on the functional, and whose real carriers often hop as small polarons."}, "notes": ["A carrier's mass is the harmonic mean over directions.", "The distance to the next band is the least at one k-point, among the states within 0.1 eV of the edge.", "Real 4f levels, which are left out, can lie within the gap, and then take the place of a band edge.", "The moments are held in their order, which a real crystal may have lost at 300 K. Another order, even of nearly the same energy, can halve or double a heavy mass.", "Values are capped at 50 mₑ. A heavier mass is only rough, and the interpolation's noise can make it far too light.", "The remaining notes are on the crystal's structure and ground state.", "Pm is calculated as trivalent, with its 4f electrons held in the core, so their moment and levels are left out. Its PAW file is pslibrary's, regenerated with an added f projector that was set by agreement with VASP.", "r²SCAN leaves the 4f electron of trivalent Ce at the Fermi level, which can make an insulator a metal. A partly filled 4f shell has several states in r²SCAN, and a calculation can end in one that is up to 0.1 eV per atom above the lowest.", "Beside the open 4f shell of trivalent Ce, Eu or Yb, the gap in r²SCAN usually opens at the 4f levels, and was 4 to 8 times too narrow in our tests on five oxides.", "r²SCAN can choose the wrong magnetic order, or give one to a crystal that really has none."], "caution": "Some of these results are doubtful; see the notes after them.", "values": {"electron_mass_mₑ": 0.59, "electron_masses_by_direction_mₑ": {"at 4° from [10−1]": 0.56, "along b": 0.59, "at 7° from [101]": 0.61}, "electron_density_of_states_mass_mₑ": 0.85, "effective_density_of_conduction_states_at_300_K_per_cm3": 2e+19, "distance_to_the_next_conduction_band_of_its_spin_eV": 0.03, "hole_mass_mₑ": "over 50", "hole_masses_by_direction_mₑ": {"at 7° from a": "over 50", "at 7° from the normal to the ab plane": "over 50", "along b": "over 50"}, "hole_density_of_states_mass_mₑ": 29, "effective_density_of_valence_states_at_300_K_per_cm3": 3.9e+21, "distance_to_the_next_valence_band_of_its_spin_eV": 1.29}, "structure": {"cell": {"a": 6.956, "b": 4.21, "c": 7.294, "beta": 110.43}, "sites": [["Li", "1a", 0, 0, 0], ["Li", "1f", 0, 0.5, 0.5], ["Ce", "1e", 0.5, 0.5, 0], ["Pm", "1g", 0.5, 0, 0.5], ["Se", "2m", 0.2422, 0, 0.7443], ["Se", "2n", 0.2433, 0.5, 0.2507]], "relaxed_in": "r²SCAN", "starting_structure": "a calculated one from the Alexandria database"}, "ground_state": {"method": "r²SCAN", "program": "our DFT code", "energy_above_hull_meV_per_atom": 0, "magnetic_order_without_the_4f_moments_of_Pm": "antiferromagnetic", "kind_of_order_is_decided_in_this_method": false}, "notes_on_the_results": {"notes": ["Holes: 480 mₑ at 7° from a, 1500 at 7° from the normal to the ab plane and 2700 along b, with a harmonic mean of 960. Their density-of-states mass, with all bands and valleys, is 28.8 mₑ. At the edge's own wavevector, the next band of its spin lies 1.29 eV lower. Among the states within 0.1 eV of the edge, that vertical distance is no smaller.", "The gap of these bands, 0.72 eV, is well under HSE06's, 2.32, so their edges may be other states than the real ones, or have other shapes.", "The conduction band may be cerium's 4f, which r²SCAN misplaces.", "The magnetic cell is twice as large as the crystal's primitive cell. That folds the bands, so the next band can be the same one, brought from another wavevector.", "The remaining notes are on the crystal's structure and ground state.", "The magnetic order is undecided, since the lowest states are too close to rank with confidence.", "The gap depends on the order: in r²SCAN and on the same k-points, another state, with a net moment of 1.0 μB per formula unit, has a gap that is 0.07 eV narrower."]}, "run_times": {"this_property": ["Our DFT code, r²SCAN single point with band energies, 5 runs (16 atoms, 120 k-points, spin-polarised): from 61 s (bands at 262 k-points) to 3.2 min (bands at 320 k-points) on 16 vCPUs, summing to 9.1 min.", "BoltzTraP2, band interpolation and Boltzmann transport (16 atoms, 12 bands, 474 irreducible k-points): 6 s on 4 vCPUs (Intel Xeon).", "Together these used 2.4 vCPU-hours."]}}